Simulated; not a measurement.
{"formula": "CaSc5Pd6", "space_group": "Cmmm", "property": "optical response and colour of a metal", "method": {"name": "r²SCAN", "program": "dft", "known_error": "In our tests on 21 metals, its reflectance near 633 nm missed the measured one by 4 percentage points in the median, but by 19 to 28 in copper, TiN and AuAl₂, and in an earlier test by 38 in VN."}, "notes": ["The spectrum is that of independent particles, without local fields or spin–orbit coupling. The free electrons' damping isn't calculated, but taken as 0.1 eV. The transitions between bands are smeared by 0.1 eV, and their lifetimes, which would smooth peaks and dips, are left out.", "A reflectance is a flat surface's at normal incidence, and the colour is that of its mirror reflection in daylight. They and ε are means over polarisations. The film is free-standing and has that mean ε, and the sunlight is AM1.5G. The sphere is far smaller than the wavelength, and a value for a range is a mean over photon energy. The dip is the lowest clear local minimum from 390 to 750 nm, and its place is only rough.", "The lowest plasmon is taken as the first energy at which ε₁ rises through zero with an ε₂ under 2, or under 5 if that zero is sharp. The strongest peak of energy loss can lie far higher. Over 8 eV ε₁ often grazes zero, so the plasmon can be many eV wide, and another zero could have counted. Its energy hasn't been tested against measurement."], "structure": {"cell": {"a": 4.684, "b": 14.151, "c": 6.659}, "sites": [["Ca", "2a", 0, 0, 0], ["Sc", "2d", 0, 0, 0.5], ["Sc", "4i", 0, 0.333, 0], ["Sc", "4j", 0, 0.334, 0.5], ["Pd", "4l", 0, 0.5, 0.2709], ["Pd", "8n", 0, 0.1752, 0.2563]], "relaxed_in": "r²SCAN", "starting_structure": "a calculated one from the Alexandria database"}, "values": {"unscreened_plasma_energy_of_free_electrons_eV": 5.66, "least_unscreened_plasma_energy_over_polarisations_eV": 5.32, "polarisation_of_plasmon_and_onset": "along c", "lowest_plasmon_eV": 10.72, "interband_onset_eV": null, "reflectance_percent": {"450 nm": 32, "550 nm": 42, "633 nm": 60, "650 nm": 63}, "permittivity_at_633_nm": {"ε1": -5.6, "ε2": 6.1}, "dip_in_reflectance": {"wavelength_nm": 400, "reflectance_percent": 23}, "interband_ε2": {"0.5 eV": 30, "0.75 eV": 16, "1 eV": 22, "1.25 eV": 15, "1.5 eV": 8.3, "2 eV": 5.5, "3 eV": 4.4, "5 eV": 12}, "plasmonic_quality_−ε1/ε2_at_633_nm": 0.93, "colour_CIELAB": {"L*": 73, "a*": 8, "b*": 17, "C*": 19}, "sunlight_absorbed_by_an_opaque_piece_percent": 36, "daylight_through_a_10_nm_film_percent": 54, "width_of_hyperbolic_range_eV": 0.0, "absorption_of_a_small_sphere_in_water_um2_per_um3": {"400 to 700 nm": 34, "700 to 1350 nm": 5.6}, "mean_interband_ε2_from_800_to_2500_nm": 17}, "ground_state": {"method": "r²SCAN", "program": "dft", "energy_above_hull_meV_per_atom": 21, "magnetic_order": "none"}, "notes_on_the_results": {"notes": ["The free electrons' plasma energy is 5.66 eV (5.6 along a, 5.3 along b and 6.0 along c). The plasmon is given for light polarised along c, where the crystal conducts best. That polarisation's ε₁ first rises through zero at 2.79 eV, but with an ε₂ of 5.3 that is too damped to count as a plasmon. The lowest zero that is sharp, or has little loss, is the plasmon at 10.72 eV.", "Up to 8 eV, the mean ε₂ of the transitions between bands has a local peak of 15 at 4.7 eV. For light polarised along c, the ε₂ of the transitions between bands is already over 1 at 0.3 eV, the lowest energy that is looked at, so no onset is given. A clear window, in which it stays under 1 just above the plasmon, is looked for only where the plasmon lies under 5 eV.", "At 633 nm, depending on the polarisation, it reflects 59% along a, 61% along b and 61% along c, a contrast of 2 points.", "Between 0.5 and 5 eV, a small sphere of it in water absorbs with its most prominent peak at 2.16 eV, where its cross-section for each volume is 40 μm² per μm³ and ε is −3.0 + 5.7i for the polarisation that absorbs most. The sphere's plasmon needs ε₁ near −3.5 and a small ε₂.", "From 2.63 eV to 2.78 eV, ε₁ is negative for one polarisation and positive for another. But to count as hyperbolic it has to be larger in size than ε₂ in both, and no such range is 0.05 eV wide. Within that stretch it comes nearest at 2.71 eV, where ε is −0.02 + 5.9i along a, 0.20 + 5.7i along b and −0.19 + 5.8i along c."]}, "run_times": {"this_property": ["r²SCAN single point with independent-particle optics (12 atoms, 270 k-points, 135-point k-mesh for the optics, 215 bands, k·p interpolation between the k-points): 2.7 min on 4 vCPUs (AMD EPYC)."]}}